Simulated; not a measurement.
{"formula": "SrMg2PtZn", "space_group": "I4mm", "property": "Bader charges", "method": {"name": "r²SCAN, with Bader's analysis of the density", "program": "our DFT code", "known_error": "In our tests on over 100 crystals, our DFT code's and VASP's mean charges of an element differed by 0.01 e in the median, and by about 0.3 e at most, in perchlorates, where our DFT code's match a calculation with all the electrons."}, "notes": ["A Bader charge is not an oxidation state: in a salt it's usually smaller, and in an alloy it also counts how the atoms share the space.", "Our own script averages the atoms' charges, and gives any maximum of the density on a bond between two like atoms of a non-metal or metalloid to those atoms.", "Electrons between the atoms, as in an electride, count as an atom's unless the density has a maximum there.", "The values leave out spin–orbit coupling."], "values": {"mean_charges_e": {"Sr": 1.38, "Mg": 1.37, "Pt": -2.69, "Zn": -1.43}, "mean_basin_volumes_Å3": {"Sr": 20.0, "Mg": 8.7, "Pt": 42.5, "Zn": 34.5}}, "structure": {"cell": {"a": 4.374, "c": 11.944}, "sites": [["Sr", "2a", 0, 0, 0], ["Mg", "4b", 0, 0.5, 0.2365], ["Pt", "2a", 0, 0, 0.6051], ["Zn", "2a", 0, 0, 0.3936]], "relaxed_in": "r²SCAN", "starting_structure": "a calculated one from the Open Quantum Materials Database"}, "ground_state": {"method": "r²SCAN", "program": "our DFT code", "energy_above_hull_meV_per_atom": 34, "magnetic_order": "none"}, "run_times": {"this_property": ["Our DFT code, r²SCAN single point with Bader charges (5 atoms, 800 k-points): 14 s on 4 vCPUs (AMD EPYC)."]}}